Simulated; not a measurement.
{"formula": "BaSi2O5", "space_group": "C2/c", "property": "orbital make-up of the electronic states", "method": {"name": "r²SCAN, with Löwdin's projections of the states", "program": "our DFT code", "known_error": "In our tests on 61 crystals, our DFT code and VASP agreed within 0.05 eV on a centre and 1 point on a share nine times in ten, but another choice of orbitals often changes a share by 10 to 60% of itself, and typically moves a centre by 0.1 eV, or by 0.3 for an early metal's d and 0.7 for a metal's p."}, "notes": ["Our DFT code projects the states on free atoms' orbitals, made orthogonal by Löwdin's method, and our own script averages over energy, so counts and shares are approximate.", "A shell's centre is the mean energy of the middle 80% of its filled states, over all its element's atoms, and its marks are the means around their 10% and 90% points. Its count includes its share of the bonds, so a formally empty shell has one too.", "What a shell has below the lowest energy that is counted, as in the 2s bands of N, O and F, is left out, so its count can be short.", "Energies are from the valence-band top, and states are counted down to −12 eV, or −17 for Ba 5p. A shell may have gaps between its marks, so its centre is a mean and needn't be a level. Weight in a distant band can pull a mark far out, and the centre too.", "The shares of the highest filled and the lowest empty state are means over any states that are degenerate with them. Those within 0.3 eV can differ, since a flatter band nearby can outweigh that state.", "The empty d shell of Ba is projected on for the shares, and not for the counts.", "The d shell of Ba is wide enough to take in part of the neighbours' states, so its weight in the filled states can be too high.", "These states are calculated without spin–orbit coupling, which would split Ba 5p.", "The remaining notes are on the crystal's structure and ground state.", "The gap in r²SCAN is typically 20 to 30% too narrow, by our tests."], "caution": "Some of these results are doubtful; see the notes after them.", "structure": {"cell": {"a": 23.229, "b": 4.658, "c": 13.657, "beta": 97.53}, "sites": [["Ba", "4a", 0, 0, 0], ["Ba", "8f", 0.1638, 0.4522, 0.4363], ["Si", "8f", 0.0664, 0.1068, 0.7711], ["Si", "8f", 0.1022, 0.4118, 0.1505], ["Si", "8f", 0.2371, 0.3756, 0.1795], ["O", "4e", 0, 0.7699, 0.25], ["O", "8f", 0.0704, 0.4665, 0.5499], ["O", "8f", 0.0694, 0.1216, 0.1807], ["O", "8f", 0.0864, 0.0065, 0.379], ["O", "8f", 0.1077, 0.3791, 0.7477], ["O", "8f", 0.1687, 0.3228, 0.1354], ["O", "8f", 0.2296, 0.0076, 0.906], ["O", "8f", 0.237, 0.436, 0.7808]], "relaxed_in": "r²SCAN", "starting_structure": "a measured one from the Crystallography Open Database"}, "values": {"filled_shells": {"Ba 5p": {"electrons_per_atom": 5.9, "centre_eV": -9.88, "lower_mark_eV": -10.1, "upper_mark_eV": -8.9}, "Si 3p": {"electrons_per_atom": 0.9, "centre_eV": -4.45, "lower_mark_eV": -7.4, "upper_mark_eV": -1.1}, "O 2p": {"electrons_per_atom": 5.2, "centre_eV": -2.45, "lower_mark_eV": -6.6, "upper_mark_eV": -0.4}}, "shares_within_0.3_eV_of_the_valence_band_top_percent": {"O 2p": 94, "Si 3p": 2, "Ba 5d": 1, "the rest": 3}, "shares_within_0.3_eV_of_the_conduction_band_bottom_percent": {"O 2p": 2, "Ba 5d": 2, "Si 3p": 1, "the rest": 94}, "shares_of_the_highest_filled_state_percent": {"O 2p": 95, "Si 3p": 2, "the rest": 3}, "shares_of_the_lowest_empty_state_percent": {"Ba 5d": 2, "O 2p": 1, "Si 3p": 1, "the rest": 97}}, "ground_state": {"method": "r²SCAN", "program": "our DFT code", "energy_above_hull_meV_per_atom": 0, "magnetic_order": "none"}, "notes_on_the_results": {"notes": ["The highest energy at which Ba 5p holds most of the states is −9.49 eV, and the next band begins 0.55 eV above that.", "The rest of the states lies in shells that aren't named, such as most elements' outer s, or in no orbital, as between the atoms. At the conduction-band bottom it is so large that the named shells are a poor description. Most metals' empty p shells aren't projected on, so their neighbours' counts and shares take in part of that weight."]}, "run_times": {"this_property": ["Our DFT code, r²SCAN single point with density of states, 2 runs (48 atoms, 108 k-points, 576-point k-mesh for the density of states): 3.4 to 6.8 min each on 16 vCPUs.", "Of these, the runs added for the analysis of the shells used 54 vCPU-minutes.", "Of these, the runs added for the analysis of the band edges used 1.8 vCPU-hours."]}}